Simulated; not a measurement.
{"formula": "Ag2ZrF6", "space_group": "P4_2/mnm", "property": "refractive index and optical absorption", "method": {"name": "r²SCAN by independent particles, moved to HSE06's gap, without excitons, local fields, phonons or spin–orbit coupling", "program": "dft", "known_error": "In our tests on 54 crystals with direct gaps over 1.2 eV, it missed the refractive index measured below the gap by 3% on average, while Abbe numbers were about a quarter too high, and absorption near the edge was often only half the measured."}, "notes": ["The onsets rest on HSE06's gap, which is too narrow in such halides, and leave out excitons, which lower a real edge and so take back part of that error. In our tests on five, that gap lay from 1.5 eV under the measured edge of absorption to 0.3 above it.", "The remaining notes are on the crystal's structure and ground state.", "r²SCAN puts Cu's and Ag's filled d levels too high, so such a compound's gap is typically 1 to 2 eV too narrow, and can close."], "caution": "Some of these results are doubtful; see the notes after them.", "values": {"refractive_index_at_long_wavelengths": 1.55, "electronic_permittivity": 2.4, "refractive_index_at_589_nm": 1.56, "refractive_index_at_589_nm_by_polarisation": {"across c": 1.56, "along c": 1.57}, "birefringence_at_long_wavelengths": 0.015, "birefringence_at_589_nm": 0.016, "abbe_number": 55, "onset_of_direct_absorption_at_1_per_μm_eV": 5.11, "onset_above_band_gap_eV": 0.72, "onset_of_direct_absorption_at_10_per_μm_eV": 6.29, "direct_absorption_at_589_nm_per_μm": 0, "efficiency_of_an_ideal_solar_cell_0.5_μm_thick_by_direct_absorption_percent": 0.0}, "structure": {"cell": {"a": 5.303, "c": 10.72}, "sites": [["Ag", "4e", 0, 0, 0.337], ["Zr", "2a", 0, 0, 0], ["F", "4f", 0.2686, 0.2686, 0], ["F", "8j", 0.3159, 0.3159, 0.3622]], "relaxed_in": "r²SCAN", "starting_structure": "a calculated one from the Alexandria database"}, "ground_state": {"method": "r²SCAN", "program": "dft", "energy_above_hull_meV_per_atom": 53, "magnetic_order": "none"}, "notes_on_the_results": {"notes": ["Every transition is moved up by 1.57 eV, which makes the least direct gap 4.39 eV, as in HSE06. That is also its band gap.", "The transition across r²SCAN's least direct gap, at Γ, is forbidden or nearly so: its Kane energy 2|p|²/m is under 0.01 eV. No transition at that point up to 3.0 eV higher has a mean Kane energy of 1 eV.", "Direct absorption that is under 1 per μm, but can still matter in a thick piece, begins at the least direct gap of 4.39 eV.", "Up to 11 eV, the mean ε₂, smoothed, has peaks of 0.96 at 6.5 eV, 0.96 at 7.2 eV and 5.1 at 10.0 eV.", "Spin–orbit coupling, which is left out, narrows the band gap by 0.07 eV, and may move the onsets by as much.", "The remaining notes are on the crystal's structure and ground state.", "The crystal lies 53 meV per atom above another structure of this formula, one built by analogy with a form of K₂ZrF₆, in space group C2/c."]}, "run_times": {"this_property": ["HSE06 single point with band energies (18 atoms, 75 k-points, bands at 5 k-points): 48 s on 16 vCPUs (AMD EPYC).", "r²SCAN single point with independent-particle optics, 2 runs (18 atoms, 64 k-points): 25 s (1 k-point for the optics, 41 empty bands) and 8.6 min (72 empty bands) on 4 vCPUs (AMD EPYC).", "Together these used 49 vCPU-minutes."]}}